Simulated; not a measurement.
{"formula": "LaTaN3", "space_group": "C2/m", "property": "effective masses", "method": {"name": "r²SCAN without spin–orbit coupling or phonons, as the bare bands' conductivity masses, averaged over each edge's carriers at 300 K", "program": "The DFT code and BoltzTraP2 26.3.1", "known_error": "In our tests against HSE06 with spin–orbit coupling, r²SCAN's mean masses were 8% off for the electrons of 12 semiconductors and 13% off for the holes of nine, which were mostly too light."}, "notes": ["A carrier's mass is the harmonic mean over directions.", "The distance to the next band is the least at one k-point, among the states within 0.1 eV of the edge.", "Coordinates of k are in the reciprocal axes of the conventional cell.", "The remaining notes are on the crystal's structure and ground state.", "The gap in r²SCAN is typically 20 to 30% too narrow, by our tests."], "caution": "The crystal's structure or ground state is in some doubt; see the notes after the results.", "values": {"electron_mass_mₑ": 1.2, "electron_masses_by_direction_mₑ": {"at 7° from the normal to the ab plane": 2.4, "across that direction": 0.95}, "electron_density_of_states_mass_mₑ": 2.9, "effective_density_of_conduction_states_at_300_K_per_cm3": 1.2e+20, "conduction_bottom_at": "near k = (0.47, 0, −0.2)", "distance_to_the_next_conduction_band_eV": 0.0, "hole_mass_mₑ": 1.0, "hole_masses_by_direction_mₑ": {"along c": 0.42, "along b": 2.4, "normal to the bc plane": 5.8}, "hole_density_of_states_mass_mₑ": 2.6, "effective_density_of_valence_states_at_300_K_per_cm3": 1.1e+20, "valence_top_at": "near k = (0.99, 0.44, 0)", "distance_to_the_next_valence_band_eV": 0.34}, "structure": {"cell": {"a": 14.783, "b": 3.755, "c": 5.989, "beta": 107.05}, "sites": [["La", "4i", 0.0903, 1, 0.2906], ["Ta", "4i", 0.3388, 1, 0.1221], ["N", "4i", 0.1906, 1, 0.0249], ["N", "4i", 0.3705, 1, 0.4495], ["N", "4i", 0.4639, 1, 0.0497]], "relaxed_in": "r²SCAN", "starting_structure": "a calculated one from the Alexandria database"}, "ground_state": {"method": "r²SCAN", "program": "dft", "energy_above_hull_meV_per_atom": 81, "magnetic_order": "none"}, "notes_on_the_results": {"notes": ["The remaining notes are on the crystal's structure and ground state.", "The crystal's relaxation began in space group P-1 with 10 atoms in the primitive cell, and ended within 0.03 Å of the higher symmetry of space group C2/m.", "Another structure of this formula, one from the Materials Project in space group P2_1/c, lies 22 meV per atom below the crystal."]}, "run_times": {"this_property": ["r²SCAN single point with band energies, 5 runs (10 atoms, 60 k-points): from 4 s (bands at 284 k-points) to 19 s (bands at 320 k-points) on 16 vCPUs, summing to 47 s.", "r²SCAN single point with band energies (10 atoms, 60 k-points, bands at 2 k-points): 11 s on 4 vCPUs (Intel Xeon).", "BoltzTraP2, band interpolation and Boltzmann transport (10 atoms, 4 bands, 658 irreducible k-points): 9 s on 4 vCPUs (AMD EPYC).", "Together these used 14 vCPU-minutes."]}}